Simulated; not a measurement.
{"formula": "V2PdPt9", "space_group": "P4/mmm", "property": "magnetocrystalline anisotropy and orbital moments", "method": {"name": "r²SCAN with spin–orbit coupling, in the projected form, by second variation, summed by tetrahedra", "program": "dft", "known_error": "On 20 ferromagnetic metals in our tests, given their measured structures and orders, it had the measured easy direction for 16 and the anisotropy constant within a factor of two for 10, but another order can reverse its sign. r²SCAN has no unique form for spins that can tilt. On 60 random magnets with small cells, in the DFT code but with smearing, older PAW data and coarser k-meshes, the spin–orbit part in its multicollinear form, which we trust less, differed from the projected form's by a median of 21%, and had the other sign for 6. In the projected form, second variation came within 10% of self-consistent runs for 56 of the 58 of those that had both."}, "notes": ["With so heavy an element, second variation can be a third off a self-consistent result.", "The anisotropy is for 0 K, and includes the dipolar energy. We haven't tested the orbital moments against measurements.", "An element's sites are numbered as they come in the structure.", "The remaining notes are on the crystal's structure and ground state.", "r²SCAN can give a metal moments that are too large, or that the real one lacks, and can choose the wrong order."], "values": {"anisotropy_constant_MJ_per_m3": 2.9, "anisotropy_energy_meV_per_magnetic_atom": 1.6, "easy_axis": "c", "direction_is_clear_of_the_k_point_error": true, "orbital_moments_μB": {"spins along c": {"V": 0.068, "Pt3": 0.049, "Pt4": 0.03}, "spins along a": {"V": 0.068, "Pt3": 0.034, "Pt4": 0.026}}}, "structure": {"cell": {"a": 3.892, "c": 11.783}, "sites": [["V", "2g", 0, 0, 0.3274], ["Pd", "1a", 0, 0, 0], ["Pt", "1c", 0.5, 0.5, 0], ["Pt", "2e", 0, 0.5, 0.5], ["Pt", "2h", 0.5, 0.5, 0.337], ["Pt", "4i", 0, 0.5, 0.1735]], "relaxed_in": "r²SCAN", "starting_structure": "a calculated one from the Alexandria database"}, "ground_state": {"method": "r²SCAN", "program": "dft", "energy_above_hull_meV_per_atom": 0, "magnetic_order": "antiferromagnetic"}, "notes_on_the_results": {"notes": ["In the calculated order, spins are parallel out to 3.89 Å, and opposed in all of the V–V pairs at 4.07 Å and in none at 5.50 Å. The real crystal's pattern can be another.", "Spin–orbit coupling is added to the collinear state by second variation. In r²SCAN the spin moments within atomic spheres are V ±1.37, Pt3 ±0.04, Pt4 ±0.03 μB.", "The easy axis is c. Spins at right angles to it, along a, cost 1.61 meV per magnetic atom more, so K = 2.90 MJ/m³, to within about 0.18 from the k-points and how they are summed.", "In meV per magnetic atom, the energy along a less that along c is made of +1.74 from spin–orbit coupling in second variation with smearing, −0.11 from removing the smearing and −0.01 from the dipolar fields between the atoms (without a sample's shape). Half the change in each element's spin–orbit energy is V −0.12, Pd −0.12, Pt +2.45. That splits what two elements cause together equally between them, and would add up to the first part if second order were exact.", "Orbital moments are means over a site's atoms, projected on orthogonalised (Löwdin) atomic orbitals, in second variation, and positive where parallel to the atom's spin.", "The dipolar part is summed over the spin density of the run without spin–orbit coupling. It leaves out each atom's field on itself, taking an atom to be all the points that lie nearest to it.", "In its projected form, r²SCAN sees the spin density only along the direction that is being tested, so a tilt of the spins away from that direction has no exchange field.", "The finest k-mesh has 5,400 points. The directions' energies are summed on it by tetrahedra, which have no smearing but converge more slowly with the k-mesh. The density, the spin and orbital moments and the elements' shares have a Gaussian smearing of 0.1 eV. The PAW data and the cutoff, of 627 eV, are the defaults of the DFT code."]}, "run_times": {"this_property": ["r²SCAN single point (12 atoms, 200 k-points, spin-polarised): 36 s on 8 vCPUs (Intel Xeon).", "NumPy and SciPy, dipolar sum over the spin density: 7 s on 8 vCPUs (Intel Xeon).", "r²SCAN single point with force-theorem magnetic anisotropy, continued from the converged state, 2 runs (12 atoms, 200 k-points, spin-polarised): 6.6 min (1,600-point k-mesh for the non-self-consistent bands) and 20 min (5,400-point k-mesh for the non-self-consistent bands) on 8 vCPUs (Intel Xeon).", "Together these used 3.7 vCPU-hours."]}}